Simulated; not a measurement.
{"formula": "LaLuO3", "space_group": "R-3c", "property": "electronic permittivity and Born charges", "method": {"name": "HSE06 perturbation theory, with the ions held, on the structure from r²SCAN", "program": "dft", "known_error": "In our tests of HSE06 on 19 crystals without moments, the electronic permittivity was typically 2% from the measured one, and at worst 35% too low."}, "notes": ["The indices and the reflectance, at normal incidence, hold well below the gap and above the vibrations, and the polarisability is by Clausius and Mossotti's relation. A single permittivity is a mean over directions, and the single index and the reflectance follow from the mean electronic permittivity. The principal indices are listed lowest first, and the birefringence is their spread.", "Tensors have x along a and y in the plane of a and b, and a Born tensor is that of the atom at its site's listed position, with a row for each direction of the field.", "The remaining notes are on the crystal's structure and ground state.", "The gap in r²SCAN is typically 20 to 30% too narrow, by our tests."], "caution": "Some of these results are doubtful; see the notes after them.", "values": {"electronic_permittivity": 4.1, "refractive_index": 2.03, "principal_refractive_indices": [1.952, 2.061, 2.061], "birefringence": 0.108, "reflectance_below_the_gap": 0.115, "electronic_polarisability_Å3_per_formula_unit": 8.94, "electronic_permittivity_tensor": [[4.25, 0, 0], [0, 4.25, 0], [0, 0, 3.81]], "born_charges_e": [{"site": "La", "mean": 4.1, "tensor": [[4.49, 0, 0], [0, 4.49, 0], [0, 0, 3.33]]}, {"site": "Lu", "mean": 3.72, "tensor": [[3.88, 0.19, 0], [-0.19, 3.88, 0], [0, 0, 3.41]]}, {"site": "O", "mean": -2.61, "tensor": [[-2.91, 0, 0], [0, -2.68, -0.48], [0, -0.49, -2.25]]}]}, "structure": {"cell": {"a": 5.962, "c": 14.367}, "sites": [["La", "6a", 0, 0, 0.25], ["Lu", "6b", 0, 0, 0], ["O", "18e", 0.3905, 0, 0.25]], "relaxed_in": "r²SCAN", "starting_structure": "a calculated one from the Open Quantum Materials Database"}, "ground_state": {"method": "r²SCAN", "program": "dft", "energy_above_hull_meV_per_atom": 45, "magnetic_order": "none"}, "notes_on_the_results": {"notes": ["The structure's stability wasn't tested in HSE06. In r²SCAN a vibration at Γ is imaginary, at 106i cm⁻¹.", "The remaining notes are on the crystal's structure and ground state.", "The crystal lies 45 meV per atom above another structure of this formula, one from the Materials Project in space group Pnma."]}, "run_times": {"this_property": ["HSE06 single point (10 atoms, 16 k-points): 7 s on 16 vCPUs (AMD EPYC).", "HSE06 DFPT permittivity and Born charges with their ground state (10 atoms, 16 k-points, 32-point k-mesh for the field's response in a reduced basis, 384-point k-mesh for the sum of the electric susceptibility, 2×2×2 k-mesh for the exact exchange in that response): 9.1 min on 16 vCPUs (AMD EPYC).", "Together these used 2.4 vCPU-hours."]}}